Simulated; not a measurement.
{"formula": "Nd4Al2O9", "space_group": "P2_1/c", "property": "orbital make-up of the electronic states", "method": {"name": "r²SCAN, with Löwdin's projections of the states", "program": "our DFT code", "known_error": "In our tests on 61 crystals, our DFT code and VASP agreed within 0.05 eV on a centre and 1 point on a share nine times in ten, but another choice of orbitals often changes a share by 10 to 60% of itself, and typically moves a centre by 0.1 eV, or by 0.3 for an early metal's d and 0.7 for a metal's p."}, "notes": ["Our DFT code projects the states on free atoms' orbitals, made orthogonal by Löwdin's method, and our own script averages over energy, so counts and shares are approximate.", "A shell's centre is the mean energy of the middle 80% of its filled states, over all its element's atoms, and its marks are the means around their 10% and 90% points. Its count includes its share of the bonds, so a formally empty shell has one too.", "What a shell has below the lowest energy that is counted, as in the 2s bands of N, O and F, is left out, so its count can be short.", "Energies are from the valence-band top, and states are counted down to −12 eV. A shell may have gaps between its marks, so its centre is a mean and needn't be a level. Weight in a distant band can pull a mark far out, and the centre too.", "The shares of the highest filled and the lowest empty state are means over any states that are degenerate with them. Those within 0.3 eV can differ, since a flatter band nearby can outweigh that state.", "The d shell of Nd is wide enough to take in part of the neighbours' states, so its weight in the filled states can be too high.", "The remaining notes are on the crystal's structure and ground state.", "Nd is calculated as trivalent, with its 4f electrons held in the core, so their moment and levels are left out. Its PAW file is pslibrary's, regenerated with an added f projector that was set by agreement with VASP.", "The gap in r²SCAN is usually too narrow, but the 4f levels that are left out, above all Pr's and Tb's, can really lie inside a wide gap, and make the real one narrower still."], "caution": "Some of these results are doubtful; see the notes after them.", "structure": {"cell": {"a": 7.76, "b": 10.898, "c": 11.36, "beta": 109.46}, "sites": [["Nd", "4e", 0.0246, 0.1004, 0.289], ["Nd", "4e", 0.1662, 0.6248, 0.571], ["Nd", "4e", 0.3351, 0.1226, 0.9127], ["Nd", "4e", 0.473, 0.5846, 0.188], ["Al", "4e", 0.1518, 0.1905, 0.6199], ["Al", "4e", 0.2759, 0.6925, 0.8707], ["O", "4e", 0.0651, 0.7414, 0.8816], ["O", "4e", 0.0675, 0.0087, 0.8965], ["O", "4e", 0.1403, 0.2287, 0.4685], ["O", "4e", 0.2019, 0.0392, 0.6743], ["O", "4e", 0.268, 0.7226, 0.2366], ["O", "4e", 0.2819, 0.2201, 0.2472], ["O", "4e", 0.2819, 0.5374, 0.8343], ["O", "4e", 0.4188, 0.7348, 0.0187], ["O", "4e", 0.4238, 0.0037, 0.1068]], "relaxed_in": "r²SCAN", "starting_structure": "a calculated one from the Materials Project"}, "values": {"filled_shells": {"Nd 5d": {"electrons_per_atom": 1.2, "centre_eV": -1.95, "lower_mark_eV": -3.3, "upper_mark_eV": -0.7}, "Al 3p": {"electrons_per_atom": 0.7, "centre_eV": -2.64, "lower_mark_eV": -3.7, "upper_mark_eV": -1.2}, "O 2p": {"electrons_per_atom": 5.0, "centre_eV": -1.51, "lower_mark_eV": -3.3, "upper_mark_eV": -0.3}}, "shares_within_0.3_eV_of_the_valence_band_top_percent": {"O 2p": 94, "Nd 5d": 2, "the rest": 3}, "shares_within_0.3_eV_of_the_conduction_band_bottom_percent": {"Nd 5d": 17, "O 2p": 8, "Al 3p": 6, "the rest": 69}, "shares_of_the_highest_filled_state_percent": {"O 2p": 96, "Nd 5d": 1, "the rest": 3}, "shares_of_the_lowest_empty_state_percent": {"Nd 5d": 14, "O 2p": 5, "Al 3p": 5, "the rest": 76}}, "ground_state": {"method": "r²SCAN", "program": "our DFT code", "energy_above_hull_meV_per_atom": 23, "magnetic_order_without_4f_moments": "none"}, "notes_on_the_results": {"notes": ["The rest of the states lies in shells that aren't named, such as most elements' outer s, or in no orbital, as between the atoms. At the conduction-band bottom it is so large that the named shells are a poor description. Most metals' empty p shells aren't projected on, so their neighbours' counts and shares take in part of that weight."]}, "run_times": {"this_property": ["Our DFT code, r²SCAN single point with density of states (60 atoms, 36 k-points, 240-point k-mesh for the density of states): 5.5 min on 16 vCPUs (AMD EPYC)."]}}